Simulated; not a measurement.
{"formula": "As2TeSe2", "space_group": "C2/m", "property": "orbital make-up of the electronic states", "method": {"name": "r²SCAN+rVV10, with Löwdin's projections of the states", "program": "our DFT code", "known_error": "In our tests on 61 crystals, our DFT code and VASP agreed within 0.05 eV on a centre and 1 point on a share nine times in ten, but another choice of orbitals often changes a share by 10 to 60% of itself, and typically moves a centre by 0.1 eV, or by 0.3 for an early metal's d and 0.7 for a metal's p."}, "notes": ["Our DFT code projects the states on free atoms' orbitals, made orthogonal by Löwdin's method, and our own script averages over energy, so counts and shares are approximate.", "A shell's centre is the mean energy of the middle 80% of its filled states, over all its element's atoms, and its marks are the means around their 10% and 90% points. Its count includes its share of the bonds, so a formally empty shell has one too.", "Energies are from the valence-band top, and states are counted down to −17 eV. A shell may have gaps between its marks, so its centre is a mean and needn't be a level. Weight in a distant band can pull a mark far out, and the centre too.", "The shares of the highest filled and the lowest empty state are means over any states that are degenerate with them. Those within 0.3 eV can differ, since a flatter band nearby can outweigh that state.", "The rest of the states lies in shells that aren't named, such as most elements' outer s, or in no orbital, as between the atoms.", "These states are calculated without spin–orbit coupling, which would split Se 4p and Te 5p.", "The remaining notes are on the crystal's structure and ground state.", "Without spin–orbit coupling, a narrow gap in r²SCAN+rVV10 of a compound of Sb, Te, Hg or Tl can be too wide as well as too narrow."], "values": {"filled_shells": {"As 4s": {"electrons_per_atom": 1.9, "centre_eV": -10.39, "lower_mark_eV": -14.5, "upper_mark_eV": -2.6}, "As 4p": {"electrons_per_atom": 2.9, "centre_eV": null, "lower_mark_eV": null, "upper_mark_eV": -1.8}, "Te 5s": {"electrons_per_atom": 1.9, "centre_eV": -10.96, "lower_mark_eV": -13.0, "upper_mark_eV": -6.7}, "Te 5p": {"electrons_per_atom": 4.0, "centre_eV": -2.63, "lower_mark_eV": -6.5, "upper_mark_eV": -0.6}, "Se 4p": {"electrons_per_atom": 4.3, "centre_eV": -2.84, "lower_mark_eV": -6.6, "upper_mark_eV": -0.7}}, "shares_within_0.3_eV_of_the_valence_band_top_percent": {"Se 4p": 47, "Te 5p": 32, "As 4s": 14, "As 4p": 5, "the rest": 2}, "shares_within_0.3_eV_of_the_conduction_band_bottom_percent": {"As 4p": 52, "Se 4p": 18, "Te 5p": 13, "As 4s": 4, "Te 5s": 2, "the rest": 11}, "shares_of_the_highest_filled_state_percent": {"Se 4p": 39, "Te 5p": 35, "As 4s": 15, "As 4p": 8, "the rest": 3}, "shares_of_the_lowest_empty_state_percent": {"As 4p": 58, "Te 5p": 11, "Se 4p": 10, "As 4s": 4, "Te 5s": 2, "the rest": 15}}, "structure": {"cell": {"a": 14.327, "b": 3.842, "c": 9.507, "beta": 94.86}, "sites": [["As", "4i", 0.1178, 0, 0.4333], ["As", "4i", 0.2952, 0, 0.8632], ["Te", "4i", 0.4738, 0, 0.7213], ["Se", "4i", 0.1373, 0, 0.9653], ["Se", "4i", 0.2662, 0, 0.3298]], "relaxed_in": "r²SCAN+rVV10", "starting_structure": "a calculated one, made by putting other elements into a structure from the Materials Project or the Crystallography Open Database and relaxing it with the learned potential PET-OMat"}, "ground_state": {"method": "r²SCAN+rVV10", "program": "our DFT code", "energy_above_hull_meV_per_atom": 2, "magnetic_order": "none"}, "notes_on_the_results": {"notes": ["Part of As 4p lies far down, among the s bands, which pull its lower mark down to −10.4 eV, and can pull its centre too, which comes out at −4.15 eV, so neither is given as a value."]}, "run_times": {"this_property": ["Our DFT code, r²SCAN+rVV10 single point with density of states (10 atoms, 192 k-points, 1,350-point k-mesh for the density of states): 39 s on 16 vCPUs (AMD EPYC)."]}}